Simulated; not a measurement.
{"series": "Exchange of MeCp in M(MeCp)(C2H4)2 with H2, in the gas", "what_changes": "the central atom, M", "about": "These values are gathered from the members' own records, and the series may have further members that aren't given here. A pair of members is compared in the methods that have both. The methods disagree on it if two put it in opposite orders, each by more than any stated margin, and it's otherwise too close to tell if one is within that margin. Signs are counted likewise. A percentage is null where the mean size is within the margin. Agreement between methods doesn't show that they're right.", "quantities": [{"quantity": "the reaction's enthalpy at 298 K, in kJ/mol", "methods_and_checks": ["Single points, in Gaussian bases, on PBE0-D3(BJ) structures, with shared vibrational and spin–orbit terms. CCSD(T) is in a triple-zeta basis, with MP2's correction to quadruple zeta. A member may never have been made. The check that follows covers only the members that are marked as within it. On 30 measured exchange enthalpies (nearly all the mean, per ligand, of replacing all of a centre's halides, methyls or hydrides with HF or water), ωB97M-V is off by a mean of 5 kJ/mol (11%), and passes the marks that were set beforehand."], "members": [{"member": "Co(MeCp)(C2H4)2", "note": "ωB97M-V's reaction energy is 98 kJ/mol below CCSD(T)'s 233 (both electronic), so the main value is unsure. The methods disagree on the spin of CoH(C2H4)2: the singlet is lower in ωB97M(2). Every value is for the triplet. CCSD(T) is unsure for Co(MeCp)(C2H4)2, whose T1 diagnostic is 0.041. Its own record has more doubts.", "ωB97M-V": 135.4, "PBE0-D3(BJ)": 128.8, "r²SCAN-D4": 184.7, "ωB97M(2)": 352.9, "CCSD(T)": 232.9}, {"member": "Rh(MeCp)(C2H4)2", "note": "The reaction energy by ωB97M(2) lies 38 kJ/mol outside the range of ωB97M-V, PBE0-D3(BJ) and r²SCAN-D4. Either side may be wrong, as where one determinant describes a species badly.", "ωB97M-V": 168.5, "PBE0-D3(BJ)": 163.2, "r²SCAN-D4": 167.7, "ωB97M(2)": 206.1, "CCSD(T)": 186.1}, {"member": "Ir(MeCp)(C2H4)2", "ωB97M-V": 196.5, "PBE0-D3(BJ)": 186.9, "r²SCAN-D4": 177.8, "ωB97M(2)": 225.0, "CCSD(T)": 199.5}], "agreement": {"margin": 4.0, "all methods": {"on_each_member's_sign": {"agree": 3, "disagree": 0}, "on_each_pair's_order": {"agree": 1, "disagree": 2}}, "PBE0-D3(BJ) against ωB97M-V": {"on_each_member's_sign": {"agree": 3, "disagree": 0}, "on_each_pair's_order": {"agree": 3, "disagree": 0}, "mean_difference": -7.17, "mean_absolute_difference_as_percent_of_the_mean_size": 4.3, "mean_absolute_difference_in_changes_between_members_as_percent_of_their_mean_size": 7.0}, "r²SCAN-D4 against ωB97M-V": {"on_each_member's_sign": {"agree": 3, "disagree": 0}, "on_each_pair's_order": {"agree": 1, "disagree": 2}, "mean_difference": 9.93, "mean_absolute_difference_as_percent_of_the_mean_size": 13.7, "mean_absolute_difference_in_changes_between_members_as_percent_of_their_mean_size": 111.3}, "ωB97M(2) against ωB97M-V": {"on_each_member's_sign": {"agree": 3, "disagree": 0}, "on_each_pair's_order": {"agree": 1, "disagree": 2}, "mean_difference": 94.5, "mean_absolute_difference_as_percent_of_the_mean_size": 56.7, "mean_absolute_difference_in_changes_between_members_as_percent_of_their_mean_size": 309.3}, "CCSD(T) against ωB97M-V": {"on_each_member's_sign": {"agree": 3, "disagree": 0}, "on_each_pair's_order": {"agree": 1, "disagree": 2}, "mean_difference": 39.4, "mean_absolute_difference_as_percent_of_the_mean_size": 23.6, "mean_absolute_difference_in_changes_between_members_as_percent_of_their_mean_size": 154.7}}}, {"quantity": "the saddle point's enthalpy over the separate reactants at 298 K, in kJ/mol", "methods_and_checks": ["Single points, in Gaussian bases, on PBE0-D3(BJ) structures, with shared vibrational and spin–orbit terms. CCSD(T) is in a triple-zeta basis, with MP2's correction to quadruple zeta. A member may never have been made. The check that follows covers only the members that are marked as within it. A check on 9 measured activation energies (of β-hydride elimination from alkyls of B, Al and Ga, and of the decay of SiH4, Si2H6 and GeH4) missed its marks, as only 5 gave a saddle in PBE0. With ωB97M-V added for such saddles, 9 of the same cases give one, and ωB97M-V is off by a mean of 10 kJ/mol (6.3%), and most on Si2H6, whose saddle lies under its products. Its changes between like molecules are 83% off, and too few are clear for a verdict. Any complex of the two reactants isn't calculated here. Where a Lewis acid meets a base such as NH3 or H2O, the barrier from their complex can be higher by 100 kJ/mol or more."], "members": [{"member": "Co(MeCp)(C2H4)2", "note": "The saddle is a singlet, and leads to products of that spin or to their complex. Reaching the triplet product needs a change of spin, and a saddle in that spin may lie lower. Oxidative addition followed by reductive elimination, a common path on a centre with d electrons to spare, wasn't searched. ωB97M-V's reaction energy is 98 kJ/mol below CCSD(T)'s 233 (both electronic), so the main value is unsure. In ωB97M-V, the saddle is a mixture of spins (⟨S²⟩ is 0.88, against 0.00 for a pure singlet), and its energy isn't corrected for that. Its own record has more doubts.", "ωB97M-V": 219.2, "PBE0-D3(BJ)": 186.1, "r²SCAN-D4": 188.8, "ωB97M(2)": 297.2}, {"member": "Rh(MeCp)(C2H4)2", "note": "Oxidative addition followed by reductive elimination, a common path on a centre with d electrons to spare, wasn't searched. The reaction energy by ωB97M(2) lies 38 kJ/mol outside the range of ωB97M-V, PBE0-D3(BJ) and r²SCAN-D4. Either side may be wrong, as where one determinant describes a species badly.", "ωB97M-V": 173.5, "PBE0-D3(BJ)": 153.7, "r²SCAN-D4": 146.7, "ωB97M(2)": 184.3, "CCSD(T)": 178.5}], "agreement": {"margin": 4.0, "all methods": {"on_each_member's_sign": {"agree": 2, "disagree": 0}, "on_each_pair's_order": {"agree": 1, "disagree": 0}}, "PBE0-D3(BJ) against ωB97M-V": {"on_each_member's_sign": {"agree": 2, "disagree": 0}, "on_each_pair's_order": {"agree": 1, "disagree": 0}, "mean_difference": -26.5, "mean_absolute_difference_as_percent_of_the_mean_size": 13.5, "mean_absolute_difference_in_changes_between_members_as_percent_of_their_mean_size": 29.1}, "r²SCAN-D4 against ωB97M-V": {"on_each_member's_sign": {"agree": 2, "disagree": 0}, "on_each_pair's_order": {"agree": 1, "disagree": 0}, "mean_difference": -28.6, "mean_absolute_difference_as_percent_of_the_mean_size": 14.6, "mean_absolute_difference_in_changes_between_members_as_percent_of_their_mean_size": 7.9}, "ωB97M(2) against ωB97M-V": {"on_each_member's_sign": {"agree": 2, "disagree": 0}, "on_each_pair's_order": {"agree": 1, "disagree": 0}, "mean_difference": 44.4, "mean_absolute_difference_as_percent_of_the_mean_size": 22.6, "mean_absolute_difference_in_changes_between_members_as_percent_of_their_mean_size": 147.0}}}]}